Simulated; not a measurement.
{"series": "The ions of MoClₙBr, in the gas", "what_changes": "the number of Cl ligands, n", "about": "These values are gathered from the members' own records, and the series may have further members that aren't given here. A pair of members is compared in the methods that have both. The methods disagree on it if two put it in opposite orders, each by more than any stated margin, and it's otherwise too close to tell if one is within that margin. Signs are counted likewise. A percentage is null where the mean size is within the margin. Agreement between methods doesn't show that they're right.", "quantities": [{"quantity": "the vertical ionisation energy, in eV", "methods_and_checks": ["Single points in PySCF, in a triple-zeta basis with diffuse functions (quadruple zeta for CCSD(T)), on ωB97X-D3(BJ) structures, with a shared spin–orbit shift and, unless the value is vertical, zero-point energy. A member may never have been made. The check that follows covers only the members that are marked as within it. On 24 measured vertical ionisation energies of transition metals' compounds (d⁰ and d¹⁰ halides and oxides, metallocenes and two carbonyls), ωB97M-V is off by a mean of 0.22 eV (2.3%), which passes the limit of 5% that was set beforehand, as do its trends."], "members": [{"member": "MoBr", "note": "The spin–orbit shift, which is only rough for a transition metal's ions, is 0.11 eV for this value.", "ωB97M-V": 7.99, "PBE0-D3(BJ)": 8.12, "r²SCAN-D4": 8.26, "B2GP-PLYP-D3(BJ)": 8.01, "CCSD(T)": 8.12}, {"member": "MoClBr", "ωB97M-V": 8.8, "PBE0-D3(BJ)": 8.69, "r²SCAN-D4": 8.53, "B2GP-PLYP-D3(BJ)": 8.59, "CCSD(T)": 8.65}, {"member": "MoCl2Br", "ωB97M-V": 9.21, "PBE0-D3(BJ)": 9.04, "r²SCAN-D4": 8.77, "B2GP-PLYP-D3(BJ)": 8.86, "CCSD(T)": 8.99}, {"member": "MoCl3Br", "ωB97M-V": 9.02, "PBE0-D3(BJ)": 8.83, "r²SCAN-D4": 8.55, "B2GP-PLYP-D3(BJ)": 8.52, "CCSD(T)": 8.73}, {"member": "MoCl4Br", "note": "ωB97M-V is 0.41 eV from CCSD(T) for this value, so the main value is unsure. CCSD(T) is unsure, since its triples move it by 0.65 eV for this value.", "ωB97M-V": 9.46, "PBE0-D3(BJ)": 9.14, "r²SCAN-D4": 8.77, "B2GP-PLYP-D3(BJ)": 8.73, "CCSD(T)": 9.06}], "agreement": {"margin": 0.05, "all methods": {"on_each_member's_sign": {"agree": 5, "disagree": 0}, "on_each_pair's_order": {"agree": 8, "disagree": 2}}, "PBE0-D3(BJ) against ωB97M-V": {"on_each_member's_sign": {"agree": 5, "disagree": 0}, "on_each_pair's_order": {"agree": 10, "disagree": 0}, "mean_difference": -0.132, "mean_absolute_difference_as_percent_of_the_mean_size": 2.1, "mean_absolute_difference_in_changes_between_members_as_percent_of_their_mean_size": 29.3}, "r²SCAN-D4 against ωB97M-V": {"on_each_member's_sign": {"agree": 5, "disagree": 0}, "on_each_pair's_order": {"agree": 8, "disagree": 0, "too_close_to_tell": 2}, "mean_difference": -0.32, "mean_absolute_difference_as_percent_of_the_mean_size": 4.8, "mean_absolute_difference_in_changes_between_members_as_percent_of_their_mean_size": 63.3}, "B2GP-PLYP-D3(BJ) against ωB97M-V": {"on_each_member's_sign": {"agree": 5, "disagree": 0}, "on_each_pair's_order": {"agree": 8, "disagree": 2}, "mean_difference": -0.354, "mean_absolute_difference_as_percent_of_the_mean_size": 4.1, "mean_absolute_difference_in_changes_between_members_as_percent_of_their_mean_size": 53.4}, "CCSD(T) against ωB97M-V": {"on_each_member's_sign": {"agree": 5, "disagree": 0}, "on_each_pair's_order": {"agree": 10, "disagree": 0}, "mean_difference": -0.186, "mean_absolute_difference_as_percent_of_the_mean_size": 2.7, "mean_absolute_difference_in_changes_between_members_as_percent_of_their_mean_size": 35.8}}}, {"quantity": "the adiabatic ionisation energy, in eV", "methods_and_checks": ["Single points in PySCF, in a triple-zeta basis with diffuse functions (quadruple zeta for CCSD(T)), on ωB97X-D3(BJ) structures, with a shared spin–orbit shift and, unless the value is vertical, zero-point energy. A member may never have been made. Each ion has the lowest form that any start reached. Other isomers weren't searched for, and may lie lower. The check that follows covers only the members that are marked as within it. On 23 measured adiabatic ionisation energies of transition metals' compounds (small oxides, carbonyls, Cp compounds and three monofluorides), ωB97M-V is off by a mean of 0.22 eV (2.9%), which passes the limit of 5% that was set beforehand, as do its trends."], "members": [{"member": "MoBr", "note": "The spin–orbit shift, which is only rough for a transition metal's ions, is 0.10 eV for this value.", "ωB97M-V": 7.95, "PBE0-D3(BJ)": 8.08, "r²SCAN-D4": 8.23, "B2GP-PLYP-D3(BJ)": 7.98, "CCSD(T)": 8.1}, {"member": "MoClBr", "ωB97M-V": 8.61, "PBE0-D3(BJ)": 8.53, "r²SCAN-D4": 8.41, "B2GP-PLYP-D3(BJ)": 8.43, "CCSD(T)": 8.52}, {"member": "MoCl2Br", "ωB97M-V": 9.0, "PBE0-D3(BJ)": 8.85, "r²SCAN-D4": 8.65, "B2GP-PLYP-D3(BJ)": 8.71, "CCSD(T)": 8.86}, {"member": "MoCl3Br", "ωB97M-V": 8.87, "PBE0-D3(BJ)": 8.68, "r²SCAN-D4": 8.5, "B2GP-PLYP-D3(BJ)": 8.46, "CCSD(T)": 8.67}, {"member": "MoCl4Br", "ωB97M-V": 9.37, "PBE0-D3(BJ)": 9.08, "r²SCAN-D4": 8.81, "B2GP-PLYP-D3(BJ)": 8.76, "CCSD(T)": 9.06}], "agreement": {"margin": 0.05, "all methods": {"on_each_member's_sign": {"agree": 5, "disagree": 0}, "on_each_pair's_order": {"agree": 8, "disagree": 0, "too_close_to_tell": 2}}, "PBE0-D3(BJ) against ωB97M-V": {"on_each_member's_sign": {"agree": 5, "disagree": 0}, "on_each_pair's_order": {"agree": 10, "disagree": 0}, "mean_difference": -0.116, "mean_absolute_difference_as_percent_of_the_mean_size": 1.9, "mean_absolute_difference_in_changes_between_members_as_percent_of_their_mean_size": 29.4}, "r²SCAN-D4 against ωB97M-V": {"on_each_member's_sign": {"agree": 5, "disagree": 0}, "on_each_pair's_order": {"agree": 10, "disagree": 0}, "mean_difference": -0.24, "mean_absolute_difference_as_percent_of_the_mean_size": 4.0, "mean_absolute_difference_in_changes_between_members_as_percent_of_their_mean_size": 57.3}, "B2GP-PLYP-D3(BJ) against ωB97M-V": {"on_each_member's_sign": {"agree": 5, "disagree": 0}, "on_each_pair's_order": {"agree": 8, "disagree": 0, "too_close_to_tell": 2}, "mean_difference": -0.292, "mean_absolute_difference_as_percent_of_the_mean_size": 3.5, "mean_absolute_difference_in_changes_between_members_as_percent_of_their_mean_size": 46.7}, "CCSD(T) against ωB97M-V": {"on_each_member's_sign": {"agree": 5, "disagree": 0}, "on_each_pair's_order": {"agree": 10, "disagree": 0}, "mean_difference": -0.118, "mean_absolute_difference_as_percent_of_the_mean_size": 2.0, "mean_absolute_difference_in_changes_between_members_as_percent_of_their_mean_size": 31.9}}}, {"quantity": "the adiabatic electron affinity, in eV", "methods_and_checks": ["Single points in PySCF, in a triple-zeta basis with diffuse functions (quadruple zeta for CCSD(T)), on ωB97X-D3(BJ) structures, with a shared spin–orbit shift and, unless the value is vertical, zero-point energy. A member may never have been made. Each ion has the lowest form that any start reached. Other isomers weren't searched for, and may lie lower. The check that follows covers only the members that are marked as within it. On 36 measured adiabatic electron affinities of transition metals' compounds (mostly oxides and carbonyls, with only two halides), ωB97M-V is off by a mean of 0.20 eV (9.8%), which passes the limit of 12% that was set beforehand, as do its trends."], "members": [{"member": "MoBr", "ωB97M-V": 1.24, "PBE0-D3(BJ)": 1.26, "r²SCAN-D4": 1.31, "B2GP-PLYP-D3(BJ)": 1.2, "CCSD(T)": 1.36}, {"member": "MoClBr", "ωB97M-V": 2.47, "PBE0-D3(BJ)": 2.49, "r²SCAN-D4": 2.44, "B2GP-PLYP-D3(BJ)": 2.46, "CCSD(T)": 2.57}, {"member": "MoCl2Br", "ωB97M-V": 2.62, "PBE0-D3(BJ)": 2.48, "r²SCAN-D4": 2.39, "B2GP-PLYP-D3(BJ)": 2.47, "CCSD(T)": 2.58}, {"member": "MoCl3Br", "ωB97M-V": 2.96, "PBE0-D3(BJ)": 2.72, "r²SCAN-D4": 2.55, "B2GP-PLYP-D3(BJ)": 2.65, "CCSD(T)": 2.84}, {"member": "MoCl4Br", "ωB97M-V": 4.42, "PBE0-D3(BJ)": 4.12, "r²SCAN-D4": 3.91, "B2GP-PLYP-D3(BJ)": 3.97, "CCSD(T)": 4.21}], "agreement": {"margin": 0.05, "all methods": {"on_each_member's_sign": {"agree": 5, "disagree": 0}, "on_each_pair's_order": {"agree": 9, "disagree": 0, "too_close_to_tell": 1}}, "PBE0-D3(BJ) against ωB97M-V": {"on_each_member's_sign": {"agree": 5, "disagree": 0}, "on_each_pair's_order": {"agree": 9, "disagree": 0, "too_close_to_tell": 1}, "mean_difference": -0.128, "mean_absolute_difference_as_percent_of_the_mean_size": 5.3, "mean_absolute_difference_in_changes_between_members_as_percent_of_their_mean_size": 13.1}, "r²SCAN-D4 against ωB97M-V": {"on_each_member's_sign": {"agree": 5, "disagree": 0}, "on_each_pair's_order": {"agree": 9, "disagree": 0, "too_close_to_tell": 1}, "mean_difference": -0.222, "mean_absolute_difference_as_percent_of_the_mean_size": 9.1, "mean_absolute_difference_in_changes_between_members_as_percent_of_their_mean_size": 22.5}, "B2GP-PLYP-D3(BJ) against ωB97M-V": {"on_each_member's_sign": {"agree": 5, "disagree": 0}, "on_each_pair's_order": {"agree": 9, "disagree": 0, "too_close_to_tell": 1}, "mean_difference": -0.192, "mean_absolute_difference_as_percent_of_the_mean_size": 7.0, "mean_absolute_difference_in_changes_between_members_as_percent_of_their_mean_size": 16.8}, "CCSD(T) against ωB97M-V": {"on_each_member's_sign": {"agree": 5, "disagree": 0}, "on_each_pair's_order": {"agree": 9, "disagree": 0, "too_close_to_tell": 1}, "mean_difference": -0.03, "mean_absolute_difference_as_percent_of_the_mean_size": 4.3, "mean_absolute_difference_in_changes_between_members_as_percent_of_their_mean_size": 12.8}}}, {"quantity": "the peak of the total cross section for ionisation by electrons, in Å²", "methods_and_checks": ["The binary-encounter-Bethe (BEB) model, on PySCF's Hartree–Fock orbitals with its threshold moved to DFT's ionisation energy, or on G₀W₀'s levels from ωB97X-D3(BJ). Both have core potentials beyond Ne. On 1 measured peak cross section of a transition metal's compound, BEB on Hartree–Fock's levels is off by 0.30 Å² (2.0%), but that is too few to judge."], "members": [{"member": "MoBr", "BEB on Hartree–Fock's levels": 10.3, "BEB on G₀W₀'s levels": 11.7}, {"member": "MoClBr", "BEB on Hartree–Fock's levels": 11.9, "BEB on G₀W₀'s levels": 13.7}, {"member": "MoCl2Br", "BEB on Hartree–Fock's levels": 13.8, "BEB on G₀W₀'s levels": 16.1}, {"member": "MoCl3Br", "BEB on Hartree–Fock's levels": 16.5, "BEB on G₀W₀'s levels": 19.1}, {"member": "MoCl4Br", "BEB on Hartree–Fock's levels": 19.2, "BEB on G₀W₀'s levels": 22.8}], "agreement": {"BEB on G₀W₀'s levels against BEB on Hartree–Fock's levels": {"on_each_member's_sign": {"agree": 5, "disagree": 0}, "on_each_pair's_order": {"agree": 10, "disagree": 0}, "mean_difference": 2.34, "mean_absolute_difference_as_percent_of_the_mean_size": 16.3, "mean_absolute_difference_in_changes_between_members_as_percent_of_their_mean_size": 23.2}}}, {"quantity": "the mean static electronic polarisability, in Å³", "methods_and_checks": ["ωB97M-V without its VV10 term, in PySCF, with all electrons in x2c-TZVPPall and diffuse functions. The polarisability is the electronic part alone, from the dipole in small static fields. The check that follows covers only the members that are marked as within it. On 16 measured polarisabilities (of hydrides, halides, three metallocenes and OsO4), ωB97M-V is off by a mean of 0.31 Å³ (3.6%), which passes the limit of 6% that was set beforehand, as do its trends."], "members": [{"member": "MoBr", "ωB97M-V": 11.2}, {"member": "MoClBr", "ωB97M-V": 11.9}, {"member": "MoCl2Br", "ωB97M-V": 13.6}, {"member": "MoCl3Br", "ωB97M-V": 16.5}, {"member": "MoCl4Br", "ωB97M-V": 19.5}]}]}